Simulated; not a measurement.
{"title": "Br• breaking the Ge–Ge back bond of (*Ge)₂(*GeH)GeBr, on Ge(100)-(2×1), with one H on each dimer atom", "sort": "a radical's attack on a back bond", "process": "chemical etching, by neutral molecules or atoms in a vacuum, with no ions, light or solvent", "equation": "(*Ge)₂(*GeH)GeBr + Br(g) → (*Ge)(*GeH)GeBr₂ + *Ge•", "notation": "A star marks an atom that is bound to the rest of the solid, a dot a dangling bond, and (g) one molecule or atom in the gas.", "surface": "Ge(100)-(2×1), with one H on each dimer atom. On the reacting Ge atom, Br took the place of H.", "molecules": ["Br, bromine atom"], "series": [{"series": "A radical breaks one of a surface atom's bonds (the etchant: Br; the surface: Ge(100)-(2×1), with one H on each dimer atom; the site: 1; the atom's end groups: Br; the atom's bonds to the solid: 3; the atom that the radical attacks: the reacting one; the kind of bond: one to the solid)", "what_changes": "the bond", "here": "to *Ge (a back bond)"}, {"series": "A radical breaks one of a surface atom's bonds (the etchant: Br; the atom's end groups: Br; the atom's bonds to the solid: 3; the atom that the radical attacks: the reacting one; the kind of bond: one to the solid)", "what_changes": "the surface and its site, and where an atom has unlike bonds the one that breaks", "here": "Ge(100)-(2×1), with one H on each dimer atom; site 1; (*Ge)₂(*GeH)GeBr; bond to *Ge (a back bond)"}, {"series": "A radical breaks one of a surface atom's bonds (the etchant: Br; the surface: Ge(100)-(2×1), with one H on each dimer atom; the site: 1; the atom's end groups at first: Br; the atom that the radical attacks: the reacting one; the kind of bond: one to the solid; the earlier steps' gas: HBr)", "what_changes": "the number of earlier steps on that atom, and where an atom has unlike bonds the one that breaks", "here": "0, (*Ge)₂(*GeH)GeBr, bond to *Ge (a back bond)"}, {"series": "A radical breaks one of a surface atom's bonds (the etchant: X; the surface: Ge(100)-(2×1), with one H on each dimer atom; the site: 1; the bond: to *Ge (a back bond); the atom's end groups: X; the atom's bonds to the solid: 3; the atom that the radical attacks: the reacting one)", "what_changes": "the halogen X", "here": "Br"}], "method": {"slab": "The slab was cut from the bulk crystal, with 7 atomic layers and an H-capped back. The lowest 2 layers and their H are held. For this record DFT relaxed all but the 32 held atoms of the slab's 80 (Ge₅₆H₂₃Br), in a periodic cell of 11.31 by 11.31 Å at 90° (1.28 nm²) that is 25 Å high.", "dft": "Plane-wave PAW DFT, with a cutoff of 510 eV (around which the plane waves fade out), a 2×2 mesh of k-points shifted from Γ by 0.5 and 0.5 of a step, Gaussian smearing of 0.01 eV and a dipole correction. Each gas is one molecule in a box, at the same cutoff. Structures were converged on r²SCAN+rVV10's own forces, to 0.03 eV/Å unless a doubt says otherwise, by our optimiser, in which a learned potential only chooses the next point. Each energy is then a single point with a search for lower electronic states, magnetic ones included. The values in HSE06-D3(BJ), rev-vdW-DF2 and RPBE are such single points on r²SCAN+rVV10's structures, and not those methods' own minima or saddles. RPBE has no dispersion term, so can put a state that dispersion binds, as it does a large adsorbed molecule, far too high.", "search": "Paths were searched with the potential PET-MAD (PET-MAD-S 1.6, learned from r²SCAN without spin), with D3(BJ) added. From 2 choices of reacting atoms it relaxed 80 poses with the bonds half made, tried to climb from 4 of them to saddles, and drove the bonds from 26 other starts, and found 12 paths, repeats included. 2 of the lowest paths were then tried in DFT. The record gives one that runs downhill from the gas if there is one, and otherwise the lowest, preferring those without side reactions. Each saddle has a negative curvature in DFT, and was followed down on both sides. A lower path, or another reaction altogether, may exist. Any barrier between the gas and the path's start wasn't searched for in DFT. Beside those counts, a second search from 24 new starts, with another learned potential, offered DFT two further paths. The path that is given came from it. Paths that begin after some other reaction were refused. That was so for 16 of the first search's tries, so another reaction may come first. The lowest product was also sought by a second search, from new starts. Products with no other broken bond were also sought from every side of the bond. In a further try DFT led the etchant to the bond along 5 open lines, which PET-MAD had helped to choose. On a line, one of the etchant's atoms was held near points 0.2 Å apart while the rest relaxed roughly, and was then let go. Saddles were sought freely from the humps of any line that ended as asked. Of 5 starts, 1 gave the step's new bonds with no other change, and 4 took the etchant to another atom or bond. That gave no whole path that could be used.", "warnings": "The optimiser's points go through the program's interface for dynamics, which can warn of a trajectory's energy whenever the search jumps to an unrelated structure. A real change of electronic state at a given structure shows against its single point, and is then listed as a doubt."}, "known_errors": ["For five abstractions of H from silanes and germane by H or Br atoms in the gas, whose measured activation energies are 0.03 to 0.22 eV, r²SCAN+rVV10 and HSE06-D3(BJ) gave no barrier, and CCSD(T) on r²SCAN+rVV10's paths was 67% too low, so all missed our mark. The highest step of one atom's removal didn't predict the measured activation energies of eight whole etches of Si and SiO₂, and missed our mark. Three of those, all by halogens or their atoms, had a stage for which no path to a stable product was found, and the other five were off by 0.8 eV on average (about 80%).", "In a random 44 steps with a whole barrier, a harder search from another seed moved that by a mean 0.04 eV (3%), and lowered no highest saddle by over 0.05 eV, but in two it found only a barrier 0.3 or 0.5 eV (5 or 48%) higher. Of eight with a partial or stray path, it lowered one by 1.05 eV (75% of those barriers' mean). Of 11 with no barrier, it gave a saddle in one. ", "Energies are electronic ones, extrapolated to no smearing, with no zero-point, thermal or entropy terms and no spin–orbit coupling. They hold for this slab and coverage, and the slab's size wasn't varied for this case."], "doubts": ["Semilocal DFT spreads an unpaired electron too widely, which usually lowers a radical's barriers, and can remove them.", "Spin–orbit coupling is left out. It lowers a free halogen atom more than a bound one, so energies from the gas are too low, slightly for Cl and most for I.", "Some of these results are doubtful; see the notes after them."], "reacting_bonds": {"mechanism_searched": "The radical binds to the reacting Ge atom, and the bond parts. An attack on the bond's other atom is another step.", "site_and_mechanism": "directly", "bonds_to_form": ["Ge49–Br81"], "bonds_to_break": ["Ge49–Ge41"]}, "outcome": "No stable product was found. The atoms had to be dragged into the product's bonding, and fell out of it when they were let go. Any saddle among the states only leads to an intermediate on the way. The etchant first binds elsewhere (Ge52–Br81), so the path starts from there.", "values": [{"quantity": "barrier", "definition": "The step has no stable product, and so no barrier.", "eV": null}], "notes": ["No rate is given, since the barrier or the vibrations that were calculated don't support one.", "rev-vdW-DF2's values are less sure, since the program warned of the path's start (changed spin).", "RPBE's values are less sure, since the program warned of the path's start (changed spin)."], "states": {"about": "All of these are r²SCAN+rVV10's, unless a key names another method. An atom's number is its place in the cell, and a bonded neighbour is any atom within about 1.3 times the sum of the covalent radii, which at a saddle can be a mere contact. Energies count from the surface before the step, with any arriving gas far away. An imaginary wavenumber is from DFT's curvature along a direction that the optimiser's model gave, so its size is a lower limit. Stiff vibrations are the harmonic ones above 1300 cm⁻¹, of the atoms around the reacting bonds alone. Bader's charges are left out where their basins were doubtful, and on a slab with covalent bonds between like atoms, where their signs can mislead. Löwdin's are on another scale, and are too positive by the electrons that their orbitals miss, as their mean shows. Atoms' moments are Hirshfeld's. A slab's gap and edges are those of the whole thin slab at its k-points, surface states and underside included, so they aren't the material's own. Those points omit Γ, so they can overstate even the slab's gap, and serve only to compare states. The dipole is the whole cell's, and is positive where its positive end is on top.", "in_order": [{"state": "the surface before the step", "is": "a minimum", "lengths_Å": {"Ge49–Ge41": 2.45}, "stiff_vibrations_per_cm": [2064, 2068], "bonded_neighbours_Å": {"Ge41": "Ge56 2.44, Ge36 2.45, Ge49 2.45, Ge33 2.47", "Ge49": "Br80 2.35, Ge41 2.45, Ge42 2.45, Ge52 2.51"}, "loewdin_charges_e": {"Ge41": 0.0, "Ge49": 0.24, "mean of all atoms": 0.03}, "gap_eV": {"r²SCAN+rVV10": 1.4, "HSE06-D3(BJ)": 1.79}, "band_edges_from_the_vacuum_eV": {"r²SCAN+rVV10": {"highest_filled": -5.22, "lowest_empty": -3.82}, "HSE06-D3(BJ)": {"highest_filled": -5.41, "lowest_empty": -3.61}}, "dipole_e_Å": -0.22}, {"state": "the arriving gas", "is": "an atom of Br", "bonded_neighbours_Å": {"Br81": "none"}, "loewdin_charges_e": {"Br81": 0.01, "mean of all atoms": 0.01}, "moments_muB": {"molecule": 1.0, "Br81": 1.0}}, {"state": "the path's start", "is": "a minimum", "energy_eV": -1.25, "lengths_Å": {"Ge49–Br81": 3.74, "Ge49–Ge41": 2.45}, "stiff_vibrations_per_cm": [2058, 2079], "bonded_neighbours_Å": {"Ge41": "Ge49 2.45, Ge36 2.45, Ge56 2.46, Ge33 2.47", "Ge49": "Br80 2.34, Ge42 2.44, Ge41 2.45, Ge52 2.51", "Br81": "Ge52 2.37"}, "loewdin_charges_e": {"Ge41": 0.01, "Ge49": 0.23, "Br81": -0.23, "mean of all atoms": 0.03}, "moments_muB": {"cell": 1.0, "Ge45": 0.43}, "gap_eV": {"r²SCAN+rVV10": 0.55, "HSE06-D3(BJ)": 0.85}, "dipole_e_Å": -0.42, "other_bonds_since_the_reactants": "Ge52–Br81 formed, and Ge45–Ge52 parted"}, {"state": "intermediate 1", "is": "a minimum", "energy_eV": -1.2, "lengths_Å": {"Ge49–Br81": 3.62, "Ge49–Ge41": 2.46}, "other_bonds_since_the_reactants": "Ge52–Br81 formed"}, {"state": "the saddle", "is": "a saddle", "energy_eV": -1.03, "lengths_Å": {"Ge49–Br81": 3.04, "Ge49–Ge41": 2.49}, "angles_deg": {"Ge41–Ge49–Br81": 85}, "imaginary_wavenumber_per_cm": 45, "stiff_vibrations_per_cm": [2103, 2106], "bonded_neighbours_Å": {"Ge41": "Ge36 2.46, Ge56 2.47, Ge49 2.49, Ge33 2.49", "Ge49": "Br80 2.35, Ge41 2.49, Ge42 2.50, Ge52 2.52", "Br81": "none"}, "loewdin_charges_e": {"Ge41": 0.03, "Ge49": 0.3, "Br81": -0.41, "mean of all atoms": 0.03}, "gap_eV": {"r²SCAN+rVV10": 0.0, "HSE06-D3(BJ)": 0.0}, "dipole_e_Å": -0.7}, {"state": "intermediate 2", "is": "a minimum", "energy_eV": -1.16, "lengths_Å": {"Ge49–Br81": 2.48, "Ge49–Ge41": 2.49}}, {"state": "the path's end", "is": "no minimum, but the point to which the atoms were dragged", "energy_eV": -1.14, "lengths_Å": {"Ge49–Br81": 2.38, "Ge49–Ge41": 3.25}}]}, "structures": {"about": "Positions in Å of the reacting groups and the atoms that hold them, with the vacuum along +z. The minima and saddles are r²SCAN+rVV10's. The slab is periodic in its plane, so two bonded atoms may be printed a cell apart.", "the path's start": "Ge33 2.81 5.66 12.70; Ge36 5.67 2.84 12.51; Ge41 4.26 4.15 14.01; Ge42 7.18 7.01 13.97; Ge49 6.06 5.25 15.24; Ge52 7.47 3.27 15.85; Ge56 3.34 2.26 15.29; Br80 5.22 6.25 17.19; Br81 6.38 2.59 17.84", "the saddle": "Ge33 2.84 5.65 12.76; Ge36 5.67 2.84 12.55; Ge41 4.29 4.15 14.11; Ge42 7.16 6.99 13.97; Ge49 6.20 5.16 15.36; Ge52 8.00 3.39 15.41; Ge56 3.32 2.26 15.37; Br80 5.58 6.52 17.17; Br81 5.69 2.93 17.37"}, "notes_on_the_results": {"doubts": ["By the path's start, Ge45–Ge52 parted too. The equation doesn't show that, and the energies include it.", "One of the potential's lowest adsorbed complexes reacted as DFT relaxed it, by this step or another, so there may be a way with no barrier.", "In the saddle and intermediate 2 the total moment doesn't fit the number of electrons, since levels are partly filled over the k-points. That is no true spin state of one reacting site.", "The program warned of the electronic state or energy of the path's start (changed spin).", "The single point of intermediate 1 has a force of 0.28 eV/Å, where the run that made its structure had 0.02.", "The program warned of the electronic state or energy of intermediate 1 (changed spin).", "The single point of the path's end, whose energy is the one used, lies 0.08 eV below the run that made its structure, so the two are probably in different electronic states.", "The program warned of the electronic state or energy of the path's end (changed spin)."]}, "run_times": ["r²SCAN+rVV10 relaxation, with the learned potential PET-MAD choosing the steps, 7 runs (80 to 81 atoms): 77 to 874 s each on 16 vCPUs (AMD EPYC, AMD EPYC 9755, Intel Xeon).", "r²SCAN+rVV10 single point, with a search for lower electronic states, 16 runs (80 to 81 atoms): 190 to 1,048 s each on 16 vCPUs (AMD EPYC, AMD EPYC 9755, Intel Xeon, Intel Xeon 6975P-C, Intel Xeon Platinum 8488C).", "search for the step's paths with the learned potential PET-MAD and D3(BJ) (81 atoms): 1,232 s on 16 vCPUs (AMD EPYC).", "starts for a second search with the learned potential PET-MAD and D3(BJ) (81 atoms): 112 s on 8 vCPUs (AMD EPYC).", "searches for saddles and their ends with a learned potential, and not DFT (81 atoms): 115 s on one shared H100.", "single points on a second search's paths with the learned potential PET-MAD and D3(BJ) (81 atoms): 97 s on 4 vCPUs (AMD EPYC).", "r²SCAN+rVV10 relaxation of a molecule in the DFT code, with the learned potential PET-MAD choosing the steps (1 atoms): 67 s on 8 vCPUs (AMD EPYC).", "r²SCAN+rVV10 single point of a molecule in the DFT code, with a search for lower electronic states (1 atoms): 63 s on 8 vCPUs (AMD EPYC).", "r²SCAN+rVV10 search for saddles and their ends in the DFT code, with the learned potential PET-MAD choosing the steps, 2 runs (81 atoms): 10,924 to 14,318 s each on 16 vCPUs (AMD EPYC).", "search for the lowest product with the learned potential PET-MAD and D3(BJ) (81 atoms): 154 s on 16 vCPUs (Intel Xeon).", "first guesses at the step's saddles with the learned potential PET-MAD and D3(BJ) (81 atoms): 102 s on 16 vCPUs (Intel Xeon).", "relaxations with a learned potential, and not DFT (81 atoms): 8 s on one shared H100.", "checks of the proposed structures with the learned potential PET-MAD and D3(BJ) (81 atoms): 21 s on 8 vCPUs (AMD EPYC).", "rev-vdW-DF2 single point of a molecule in the DFT code, with a search for lower electronic states (1 atoms): 55 s on 8 vCPUs (AMD EPYC).", "RPBE single point of a molecule in the DFT code, with a search for lower electronic states (1 atoms): 26 s on 8 vCPUs (AMD EPYC).", "HSE06-D3(BJ) single point of a molecule in the DFT code, with a search for lower electronic states (1 atoms): 24 s on 8 vCPUs (AMD EPYC).", "rev-vdW-DF2 single point, with a search for lower electronic states (80 atoms): 74 s on 16 vCPUs (AMD EPYC).", "RPBE single point, with a search for lower electronic states (80 atoms): 96 s on 16 vCPUs (AMD EPYC).", "HSE06-D3(BJ) single point, with a search for lower electronic states (80 atoms): 21 s on one H100.", "rev-vdW-DF2 single points on 2 structures in the DFT code, with a search for lower electronic states (81 atoms): 341 s on 16 vCPUs (Intel Xeon).", "RPBE single points on 2 structures in the DFT code, with a search for lower electronic states (81 atoms): 325 s on 16 vCPUs (Intel Xeon).", "HSE06-D3(BJ) single points on 2 structures in the DFT code, with a search for lower electronic states (81 atoms): 51 s on one H100.", "r²SCAN+rVV10 force constants by finite differences in the DFT code (1 atoms): 67 s on 8 vCPUs (AMD EPYC).", "r²SCAN+rVV10 force constants by finite differences in the DFT code, 3 runs (80 to 81 atoms): 1,408 to 3,375 s each on 16 vCPUs (Intel Xeon).", "search for open lines to the bond with the learned potential PET-MAD and D3(BJ) (81 atoms): 556 s on 16 vCPUs (AMD EPYC).", "r²SCAN+rVV10 search for a direct attack in the DFT code, with the learned potential PET-MAD choosing the steps, 5 runs (81 atoms): 1,178 to 6,680 s each on 16 vCPUs (AMD EPYC, AMD EPYC 9755, Intel Xeon).", "search for an intact product with the learned potential PET-MAD and D3(BJ) (81 atoms): 229 s on 16 vCPUs (Intel Xeon)."]}